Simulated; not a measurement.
{"formula": "Ti4VPd", "space_group": "C2/m", "property": "plasma frequency and Fermi velocity", "method": {"name": "r²SCAN", "program": "The DFT code and BoltzTraP2 26.3.1", "known_error": "In our tests on 28 metals, its plasma frequencies missed the measured ones by 13% in the median and were mostly too high, most of all in the magnets Fe and FeSn, at 1.7 and 2.6 times the measured."}, "notes": ["BoltzTraP2 interpolated the bands from 1437 irreducible k-points. The sums over the Fermi surface are at 300 K, without spin–orbit coupling. The plasma frequency is Drude's, unscreened. All electrons are taken to have one mean free path λ, which isn't calculated. Correlations that make electrons heavier are left out.", "These are the figures of the magnetic order that is given, and can change much with that order.", "The remaining notes are on the crystal's structure and ground state.", "r²SCAN can give a metal moments that are too large, or that the real one lacks, and can choose the wrong order."], "values": {"plasma_frequency_eV": 2.9, "rms_fermi_velocity_1e5_m_per_s": 2.9, "resistivity_times_mean_free_path_1e-16_ohm_m2": 18.1, "lowest_plasma_frequency_eV": 2.37, "highest_plasma_frequency_eV": 3.33, "resistivity_times_mean_free_path_along_best_axis_1e-16_ohm_m2": 14.2, "resistivity_times_mean_free_path_along_worst_axis_1e-16_ohm_m2": 25.8}, "structure": {"cell": {"a": 10.392, "b": 3.142, "c": 6.213, "beta": 107.44}, "sites": [["Ti", "4i", 0.335, 0, 0.1657], ["Ti", "4i", 0.3367, 0, 0.6699], ["V", "2a", 0, 0, 0], ["Pd", "2c", 0, 0, 0.5]], "relaxed_in": "r²SCAN", "starting_structure": "a calculated one from the Alexandria database"}, "ground_state": {"method": "r²SCAN", "program": "dft", "energy_above_hull_meV_per_atom": 0, "magnetic_order": "antiferromagnetic"}, "notes_on_the_results": {"notes": ["The plasma frequency is 3.33 eV along b, 2.91 at 7° from the normal to the ab plane and 2.37 at 7° from a, with a root mean square of 2.90. On their own k-mesh, these sums have 0.62 states per eV and atom at the Fermi level.", "The resistivity times λ is 14.2 × 10⁻¹⁶ Ω m² along b, 17.7 at 4° from the normal to the ab plane and 25.8 at 4° from a, with a harmonic mean of 18.1."]}, "run_times": {"this_property": ["r²SCAN single point with band energies, 8 runs (12 atoms, 640 k-points, spin-polarised): from 75 s (bands at 221 k-points) to 1.8 min (bands at 320 k-points) on 16 vCPUs (AMD EPYC), summing to 13 min.", "BoltzTraP2, band interpolation and Boltzmann transport, 3 runs (12 atoms): from 5 s (16 bands, 221 irreducible k-points) to 14 s (18 bands, 1,437 irreducible k-points) on 4 vCPUs (AMD EPYC), summing to 25 s.", "Together these used 3.6 vCPU-hours."]}}